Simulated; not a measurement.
{"material": "amorphous GeO₂", "defect": "Re in place of Ge", "method": "These results are calculated by density functional theory, in the hybrid HSE06 unless a key names another functional. The film is modelled by 6 periodic cells, with no surface, which were chosen from 11 for a low energy and a wide gap. First the learned potential PET-MAD-S 1.6 quenched them from the melt at about 60 K/ps, with springs to keep hot anions from pairing. r²SCAN then aged each by keeping whichever of over 100 local disturbances lowered it, and r²SCAN+rVV10 relaxed it to zero stress. Plain r²SCAN then relaxed its atoms once more. Each site is a random Ge atom of a cell. The film only relaxes about the defect, and isn't melted or annealed with it, so an impurity that was there during growth may be bonded otherwise. Our plane-wave PAW DFT code relaxed each charge at fixed volume and spin, first in r²SCAN (500 eV) from distorted starts and from the neighbouring charges' structures, and then in HSE06 (450 eV) from the best of those, at the k-point (¼, ¼, ¼), with Γ too for the band edges. Spin–orbit coupling and zero-point motion are left out. Charged cells have Kumagai and Oba's correction, and vertical levels that of Gake et al., both in our own code, with the film's dielectric constants from perturbation theory in r²SCAN, at Γ in one to three of its cells.", "known_error": "In our tests, mostly on vacancies, H and main-group guests in oxides and nitrides, a site's thermodynamic level in HSE06 moved by 0.05 eV in VASP at the same structures (root mean square), by 0.2 in a cell four times as large, and by 0.2 with 60% more starts, which moved a mean of six sites by 0.1. Most hardly moved, and a few by 1 eV or more. Those starts moved HSE06's vertical levels by 0.4 eV, and formation energies in both HSE06 and r²SCAN by 0.2, apart from two sites in Si₃N₄. Where we compared them, HSE06's gaps of such cells lay from about 1.5 eV under measured ones (SiO₂ and AlN) to about 1 over (Nb₂O₅), so whether a level near an edge is in a real film's gap isn't settled.", "check_against_measurements": "In HSE06, eleven vertical levels in amorphous oxides were 0.9 eV from measured absorption, photoemission and detrapping energies (root mean square), which misses our bar of 0.6, though an absorption also has the attraction that these leave out. The error in a change was 1.2 eV, against 2.1 for predicting none. HSE06's thermodynamic levels in two silicate glasses failed against redox potentials in melts: under 80% of pairs were in order, and changes were worse than predicting none. A melt compensates each charge and these cells don't, and the errors follow the defect's charge, by about 1 eV for each unit.", "definitions": "A level is the Fermi level at which two relaxed charges are equal in energy, whatever barrier lies between them. A vertical level keeps the atoms of its first charge, and has no attraction between electron and hole. Each method's edges are its own highest filled and lowest empty levels of the same cell with nothing added. They can be tail states, and they and the film's own traps can lie on the miscoordinated atoms that a fast quench leaves. U is the level at which a charge gains an electron less that at which it loses one. It is given only at sites where every carrier is on or beside the defect, and the spin on the Re changes in both steps with no bond between anions made or broken, so its mean needn't be the difference of the mean levels. A carrier counts as spread if under about half of it lies in a sphere of 15 atoms' volume. So small a cell can't hold a shallow, hydrogen-like state. A state with no unpaired electron is spin-restricted. Each method has its own state of each charge, which is the lowest that it found, except that one with a spread carrier has to be 0.7 eV lower to count, and one with a carrier trapped elsewhere 0.5 eV. Charges that weren't tried can be lower, as the film itself can trap further carriers. A bond is any contact within 0.45 Å of the covalent radii's sum that no third atom bridges at over 80°. Formation energies have the Fermi level at the method's own valence edge, and exchange atoms with hcp Re and Ge. They leave out what the glass itself gained, where undoing the defect shows a gain. If the Re held all the change, its formal valence would be the charge plus 4. An atom's spin or share is that in its Voronoi cell.", "charges_tried": ["+2", "+1", "0", "−1"], "charges_left_out_as_too_large_for_the_cell": ["+3"], "site": "4 of 6", "place_angstrom": [4.68, 5.85, 8.45], "bonds_of_the_Ge_that_was_there_in_r2scan": "O at 1.74, O at 1.75, O at 1.75, O at 1.77 Å", "the_host_cells_atoms_by_number_of_bonds_in_r2scan": {"Ge": {"4": 35, "5": 1}, "O": {"2": 71, "3": 1}}, "structure_before_relaxing_made_from_the_r2scan_host": {"lattice_angstrom": [[11.869, 0.055, -0.05], [0.055, 12.059, -0.165], [-0.05, -0.165, 12.231]], "positions_angstrom": {"Ge1": [2.55, 2.88, 2.69], "Ge2": [0.16, 8.13, 9.55], "Ge3": [2.22, 9.86, 6.77], "Ge4": [2.23, 8.12, 4.3], "Ge5": [9.19, 2.96, 6.04], "Ge6": [11.21, 7.44, 3.66], "Ge7": [11.16, 3.97, 8.07], "Ge8": [5.9, 1.23, 11.0], "Ge9": [8.82, 8.25, 9.52], "Ge10": [6.89, 10.37, 10.67], "Ge11": [6.5, 4.24, 6.69], "Ge12": [1.86, 4.73, -0.04], "Ge13": [11.54, 9.73, 1.49], "Ge14": [11.7, 7.22, 0.14], "Ge15": [7.9, 3.45, 0.23], "Ge16": [6.11, 8.48, 0.77], "Ge17": [5.13, 2.55, 4.39], "Ge18": [2.1, 11.96, 1.6], "Ge19": [2.7, 9.53, 9.87], "Ge20": [6.92, 7.27, 6.94], "Ge21": [1.34, 5.29, 4.46], "Ge22": [8.05, 2.07, 3.3], "Ge23": [4.08, 11.91, 5.46], "Ge24": [1.48, 6.04, 7.77], "Ge25": [4.33, 10.14, 2.8], "Ge26": [8.66, 8.74, 4.87], "Ge27": [9.0, 0.45, 7.82], "Ge28": [9.6, 11.22, 3.54], "Ge29": [2.97, 0.39, 11.22], "Ge30": [4.07, 6.73, 11.26], "Ge31": [6.05, 11.85, 8.08], "Ge32": [10.84, 10.35, 6.32], "Ge33": [8.56, 6.64, -0.04], "Ge34": [0.94, 2.29, 9.94], "Ge35": [9.85, 2.2, 10.27], "O36": [4.37, 1.22, 11.84], "O37": [3.28, 5.21, 11.53], "O38": [9.49, 7.68, 3.72], "O39": [2.87, 8.48, 5.87], "O40": [5.21, 7.05, 7.27], "O41": [9.08, 0.69, 3.06], "O42": [11.48, 9.03, -0.09], "O43": [8.48, 9.67, 10.5], "O44": [2.34, 1.27, 9.86], "O45": [1.59, 5.37, 6.18], "O46": [4.82, 11.51, 6.96], "O47": [8.25, 10.3, 4.19], "O48": [10.06, 11.11, 7.69], "O49": [2.01, 1.22, 2.9], "O50": [0.86, 10.82, 2.06], "O51": [10.17, 6.46, 0.57], "O52": [7.54, 5.65, 6.63], "O53": [7.71, 5.16, 0.26], "O54": [5.86, 9.32, 11.59], "O55": [7.14, 8.13, 5.43], "O56": [6.97, 11.96, 11.39], "O57": [2.97, 5.57, 8.55], "O58": [11.41, 1.43, 10.43], "O59": [11.81, 8.03, 2.08], "O60": [10.42, 8.44, 8.9], "O61": [5.25, 6.39, 10.01], "O62": [7.65, 2.96, 6.9], "O63": [6.16, 10.44, 9.09], "O64": [4.88, 11.04, 4.17], "O65": [0.99, 5.97, 0.82], "O66": [6.55, 1.58, 4.04], "O67": [5.6, 1.16, 9.27], "O68": [3.53, 10.83, 10.68], "O69": [0.2, 6.82, 10.7], "O70": [10.42, 4.11, 6.49], "O71": [7.63, 2.86, 1.83], "O72": [0.49, 8.37, 4.62], "O73": [2.22, 3.44, 1.09], "O74": [8.57, 6.8, 10.47], "O75": [0.52, 10.03, 7.06], "O76": [4.27, 3.02, 2.95], "O77": [3.05, 8.03, 10.7], "O78": [5.58, 4.02, 5.22], "O79": [4.06, 1.57, 5.38], "O80": [1.22, 7.71, 8.17], "O81": [4.9, 7.24, 0.55], "O82": [5.77, 9.34, 2.24], "O83": [9.91, 8.88, 6.08], "O84": [9.36, 2.65, 11.87], "O85": [0.59, 2.75, 8.27], "O86": [3.69, 11.22, 1.59], "O87": [1.74, 0.5, 0.17], "O88": [1.66, 3.67, 3.96], "O89": [2.48, 11.26, 5.71], "O90": [5.43, 4.32, 8.06], "O91": [10.85, 11.23, 4.78], "O92": [9.81, 1.43, 6.62], "O93": [7.74, 8.15, 8.17], "O94": [8.78, 1.07, 9.45], "O95": [2.99, 9.04, 3.05], "O96": [2.46, 6.46, 3.79], "O97": [8.94, 3.17, 4.34], "O98": [7.73, 7.87, 0.89], "O99": [10.05, 10.32, 2.1], "O100": [0.96, 9.63, 10.01], "O101": [9.92, 3.64, 9.26], "O102": [11.85, 5.51, 8.38], "O103": [7.47, 12.08, 7.09], "O104": [0.98, 3.76, 10.89], "O105": [3.17, 9.77, 8.22], "O106": [11.57, 5.76, 3.92], "O107": [6.6, 2.77, 11.36], "Re108": [4.68, 5.85, 8.45]}}, "gap_in_hse06_ev": 5.14, "gap_in_r2scan_ev": 3.87, "levels": [{"charges": "+2/+1", "above_valence_edge_in_hse06_ev": 1.74, "below_conduction_edge_in_hse06_ev": 3.39, "above_valence_edge_in_r2scan_ev": 1.12}, {"charges": "+1/0", "above_valence_edge_in_hse06_ev": 3.95, "below_conduction_edge_in_hse06_ev": 1.19, "above_valence_edge_in_r2scan_ev": 2.93}, {"charges": "0/−1", "above_valence_edge_in_hse06_ev": 4.2, "below_conduction_edge_in_hse06_ev": 0.93, "above_valence_edge_in_r2scan_ev": 3.01}], "vertical_levels": [{"from_charge": "+2", "to_charge": "+1", "above_valence_edge_in_hse06_ev": 2.92, "below_conduction_edge_in_hse06_ev": 2.22}, {"from_charge": "+1", "to_charge": "+2", "above_valence_edge_in_hse06_ev": 0.52, "below_conduction_edge_in_hse06_ev": 4.61}, {"from_charge": "+1", "to_charge": "0", "above_valence_edge_in_hse06_ev": 4.86, "below_conduction_edge_in_hse06_ev": 0.28}, {"from_charge": "0", "to_charge": "+1", "above_valence_edge_in_hse06_ev": 1.99, "below_conduction_edge_in_hse06_ev": 3.15}, {"from_charge": "−1", "to_charge": "0", "above_valence_edge_in_hse06_ev": 2.83, "below_conduction_edge_in_hse06_ev": 2.31}], "u_by_charge_in_hse06_ev": {"+1": 2.21, "0": 0.25}, "states_in_hse06": [{"charge": "+2", "unpaired_electrons": 1, "carriers": "on or beside the defect", "lowest_of_the_charges_tried_at_fermi_levels": "below 1.74 eV", "formation_energy_in_r2scan_ev": -0.9, "correction_included_in_hse06_ev": 1.33, "bonds_of_the_added_Re": "O at 1.75, O at 1.80, O at 1.80, O at 1.80, O at 2.26 Å", "atoms_with_most_spin": [{"atom": "Re108", "spin": 0.67}, {"atom": "O90", "spin": 0.11, "from_the_added_atom_angstrom": 1.8, "bonds": "Ge at 1.80, Re at 1.80 Å"}], "unpaired_electrons_tried_in_either_method": [1], "starts": {"HSE06": 1, "r²SCAN": 8}, "largest_force_ev_per_angstrom": 0.009, "relaxed_positions_of_atoms_that_moved_over_0.15_angstrom": {"Ge2": [0.29, 8.05, 9.72], "Ge9": [8.96, 8.38, 9.61], "Ge11": [6.48, 4.42, 6.49], "Ge16": [6.22, 8.57, 0.82], "Ge19": [2.97, 9.39, 9.71], "Ge20": [7.12, 7.5, 6.93], "Ge24": [1.27, 6.04, 7.66], "Ge25": [4.45, 10.15, 2.9], "Ge26": [8.7, 8.89, 4.78], "Ge28": [9.69, 11.35, 3.44], "Ge29": [2.95, 0.18, 11.19], "Ge30": [4.17, 6.66, 11.45], "O36": [4.26, 1.09, 11.84], "O37": [3.17, 5.31, 11.64], "O40": [5.44, 7.43, 7.68], "O41": [9.13, 0.83, 3.0], "O42": [11.37, 8.9, -0.17], "O43": [8.59, 9.83, 10.49], "O44": [2.24, 1.04, 9.84], "O46": [4.75, 11.71, 7.08], "O47": [8.34, 10.43, 4.07], "O49": [1.86, 1.14, 2.83], "O50": [1.03, 10.52, 1.99], "O51": [10.13, 6.3, 0.47], "O52": [7.43, 5.87, 6.43], "O53": [7.59, 5.19, 0.04], "O54": [6.03, 9.23, 11.53], "O55": [7.18, 8.39, 5.46], "O57": [2.95, 5.62, 8.39], "O58": [11.39, 1.43, 10.62], "O59": [11.71, 7.96, 1.99], "O60": [10.6, 8.49, 9.07], "O61": [5.36, 5.93, 10.26], "O62": [7.58, 3.17, 6.9], "O64": [5.02, 10.98, 4.31], "O65": [0.88, 5.79, 0.9], "O68": [3.7, 10.67, 10.62], "O69": [0.39, 6.71, 10.82], "O71": [7.68, 3.15, 1.95], "O72": [0.54, 8.4, 4.46], "O74": [8.51, 6.95, 10.48], "O77": [3.72, 7.73, 10.02], "O78": [5.44, 4.07, 5.16], "O81": [4.86, 7.44, 0.66], "O82": [5.92, 9.48, 2.24], "O83": [9.98, 8.98, 5.97], "O84": [9.23, 2.58, 11.94], "O85": [0.5, 2.62, 8.33], "O86": [3.76, 11.26, 1.75], "O87": [1.74, 0.2, 0.14], "O89": [2.56, 11.2, 5.59], "O90": [5.43, 4.75, 7.91], "O93": [8.03, 8.26, 8.14], "O95": [3.24, 8.91, 3.08], "O99": [10.14, 10.48, 2.0], "O100": [1.32, 9.35, 10.25], "O104": [1.17, 3.69, 10.78], "O105": [3.23, 9.73, 8.06], "O107": [6.41, 2.75, 11.58], "Re108": [4.59, 6.17, 8.64]}}, {"charge": "+1", "unpaired_electrons": 2, "carriers": "on or beside the defect", "lowest_of_the_charges_tried_at_fermi_levels": "above 1.74 eV and below 3.95 eV", "formation_energy_in_r2scan_ev": 0.22, "correction_included_in_hse06_ev": 0.38, "bonds_of_the_added_Re": "O at 1.82, O at 1.83, O at 1.84, O at 1.88, O at 2.28 Å", "atoms_with_most_spin": [{"atom": "Re108", "spin": 1.4}, {"atom": "O90", "spin": 0.18, "from_the_added_atom_angstrom": 1.9, "bonds": "Ge at 1.73, Re at 1.88 Å"}, {"atom": "O40", "spin": 0.12, "from_the_added_atom_angstrom": 1.8, "bonds": "Ge at 1.79, Re at 1.84 Å"}, {"atom": "O57", "spin": 0.11, "from_the_added_atom_angstrom": 1.8, "bonds": "Ge at 1.77, Re at 1.83 Å"}], "other_minima": [{"uncorrected_energy_over_this_in_hse06_ev": 0.3, "unpaired_electrons": 2}, {"uncorrected_energy_over_this_in_hse06_ev": 0.47, "unpaired_electrons": 0}], "unpaired_electrons_tried_in_either_method": [0, 2], "starts": {"HSE06": 4, "r²SCAN": 19}, "largest_force_ev_per_angstrom": 0.02, "relaxed_positions_of_atoms_that_moved_over_0.15_angstrom": {"Ge2": [0.28, 8.03, 9.7], "Ge9": [8.93, 8.35, 9.56], "Ge11": [6.45, 4.42, 6.56], "Ge12": [1.76, 4.63, 0.04], "Ge14": [11.63, 7.1, 0.21], "Ge19": [2.91, 9.39, 9.74], "Ge20": [7.06, 7.45, 6.91], "Ge26": [8.7, 8.87, 4.79], "Ge28": [9.67, 11.35, 3.46], "Ge29": [2.94, 0.18, 11.19], "Ge30": [4.14, 6.65, 11.46], "O36": [4.26, 1.08, 11.84], "O37": [3.15, 5.31, 11.74], "O40": [5.41, 7.44, 7.59], "O42": [11.32, 8.92, -0.17], "O43": [8.57, 9.8, 10.46], "O44": [2.23, 1.04, 9.85], "O45": [1.34, 5.38, 6.15], "O46": [4.76, 11.7, 7.06], "O47": [8.33, 10.42, 4.09], "O49": [1.86, 1.14, 2.87], "O50": [1.0, 10.54, 1.99], "O51": [10.09, 6.33, 0.49], "O52": [7.46, 5.83, 6.42], "O53": [7.59, 5.18, 0.05], "O54": [6.0, 9.23, 11.53], "O55": [7.17, 8.36, 5.43], "O57": [2.96, 5.45, 8.31], "O58": [11.39, 1.43, 10.62], "O60": [10.58, 8.45, 9.06], "O61": [5.32, 5.93, 10.32], "O62": [7.56, 3.14, 6.9], "O64": [4.99, 10.99, 4.3], "O65": [0.81, 5.77, 0.92], "O68": [3.65, 10.66, 10.66], "O69": [0.39, 6.73, 10.85], "O70": [10.34, 4.18, 6.64], "O71": [7.7, 3.16, 1.97], "O72": [0.53, 8.38, 4.47], "O74": [8.48, 6.93, 10.47], "O77": [3.64, 7.74, 10.07], "O81": [4.79, 7.48, 0.68], "O82": [5.9, 9.5, 2.24], "O83": [9.98, 8.97, 5.97], "O84": [9.23, 2.57, 11.94], "O85": [0.48, 2.63, 8.34], "O86": [3.73, 11.25, 1.74], "O87": [1.73, 0.25, 0.15], "O90": [5.39, 4.69, 7.91], "O93": [8.02, 8.23, 8.09], "O95": [3.21, 8.91, 3.09], "O99": [10.12, 10.48, 2.01], "O100": [1.26, 9.38, 10.25], "O102": [11.85, 5.43, 8.53], "O104": [1.15, 3.68, 10.82], "O107": [6.41, 2.73, 11.6], "Re108": [4.59, 6.2, 8.67]}}, {"charge": "0", "unpaired_electrons": 3, "carriers": "on or beside the defect", "lowest_of_the_charges_tried_at_fermi_levels": "above 3.95 eV and below 4.20 eV", "formation_energy_in_r2scan_ev": 3.15, "bonds_of_the_added_Re": "O at 1.87, O at 1.89, O at 1.90, O at 1.92 Å", "atoms_with_most_spin": [{"atom": "Re108", "spin": 2.22}, {"atom": "O40", "spin": 0.17, "from_the_added_atom_angstrom": 1.9, "bonds": "Ge at 1.73, Re at 1.92 Å"}, {"atom": "O61", "spin": 0.17, "from_the_added_atom_angstrom": 1.9, "bonds": "Ge at 1.75, Re at 1.89 Å"}, {"atom": "O57", "spin": 0.15, "from_the_added_atom_angstrom": 1.9, "bonds": "Ge at 1.75, Re at 1.90 Å"}], "other_minima": [{"uncorrected_energy_over_this_in_hse06_ev": 0.04, "unpaired_electrons": 1}], "unpaired_electrons_tried_in_either_method": [1, 3], "starts": {"HSE06": 5, "r²SCAN": 14}, "largest_force_ev_per_angstrom": 0.019, "relaxed_positions_of_atoms_that_moved_over_0.15_angstrom": {"Ge5": [9.3, 2.79, 5.92], "Ge11": [6.65, 4.21, 6.46], "Ge13": [11.66, 9.66, 1.55], "Ge17": [5.25, 2.51, 4.26], "Ge20": [7.03, 7.13, 6.86], "Ge21": [1.51, 5.29, 4.64], "Ge22": [8.12, 1.94, 3.18], "Ge24": [1.33, 6.01, 7.91], "Ge26": [8.74, 8.61, 4.78], "O38": [9.61, 7.53, 3.7], "O39": [2.95, 8.64, 5.91], "O40": [5.35, 6.74, 7.04], "O41": [9.05, 0.51, 2.86], "O42": [11.67, 9.01, -0.05], "O45": [1.77, 5.38, 6.35], "O47": [8.29, 10.16, 4.1], "O48": [9.95, 10.97, 7.62], "O52": [7.76, 5.56, 6.61], "O55": [7.24, 7.99, 5.36], "O57": [2.67, 5.56, 8.94], "O61": [4.98, 6.54, 9.91], "O62": [7.73, 2.86, 6.68], "O66": [6.62, 1.48, 3.92], "O69": [0.06, 6.83, 10.63], "O70": [10.51, 3.94, 6.37], "O73": [2.11, 3.48, 1.22], "O76": [4.32, 2.9, 2.84], "O77": [2.85, 8.09, 10.84], "O78": [5.81, 4.02, 4.93], "O79": [4.2, 1.63, 5.35], "O88": [1.91, 3.69, 4.14], "O89": [2.48, 11.4, 5.77], "O90": [5.44, 4.16, 7.71], "O96": [2.61, 6.48, 3.96], "O97": [9.13, 2.92, 4.21], "O99": [10.11, 10.18, 2.07], "O101": [9.85, 3.52, 9.14], "O102": [11.6, 5.54, 8.26], "O106": [11.76, 5.72, 4.04], "Re108": [4.47, 5.62, 8.34]}}, {"charge": "−1", "unpaired_electrons": 2, "carriers": "on or beside the defect", "lowest_of_the_charges_tried_at_fermi_levels": "above 4.20 eV", "formation_energy_in_r2scan_ev": 6.16, "correction_included_in_hse06_ev": 0.17, "bonds_of_the_added_Re": "O at 1.68, O at 1.93, O at 1.96, O at 2.06, Ge at 2.54 Å", "atoms_with_most_spin": [{"atom": "Re108", "spin": 1.5}, {"atom": "O61", "spin": 0.16, "from_the_added_atom_angstrom": 2.0, "bonds": "Ge at 1.74, Re at 1.96 Å"}, {"atom": "O57", "spin": 0.12, "from_the_added_atom_angstrom": 1.9, "bonds": "Ge at 1.72, Re at 1.93 Å"}], "other_minima": [{"uncorrected_energy_over_this_in_hse06_ev": -0.49, "unpaired_electrons": 2, "carriers": "some trapped elsewhere in the film"}, {"uncorrected_energy_over_this_in_hse06_ev": 0.62, "unpaired_electrons": 2}], "unpaired_electrons_tried_in_either_method": [0, 2, 4], "starts": {"HSE06": 4, "r²SCAN": 21}, "largest_force_ev_per_angstrom": 0.038, "relaxed_positions_of_atoms_that_moved_over_0.15_angstrom": {"Ge30": [4.11, 6.65, 11.11], "O40": [5.26, 6.79, 7.31], "O52": [7.66, 5.67, 6.51], "O57": [2.89, 5.88, 8.67], "O61": [5.27, 6.18, 9.9], "O78": [5.72, 4.02, 5.16], "O80": [1.06, 7.79, 8.08], "O81": [4.94, 7.16, 0.41], "O90": [4.33, 3.49, 8.52], "Re108": [4.64, 5.13, 8.37]}}]}